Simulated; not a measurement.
{"formula": "PtGe2", "space_group": "Pnnm", "property": "electric field gradients and quadrupole couplings", "method": {"name": "r²SCAN", "program": "dft", "known_error": "In our tests on 74 crystals, 83 quadrupole couplings of various elements lay typically 10% from the measured ones, and within 25% four times in five, though small ones can be far off."}, "notes": ["The gradients are for atoms at rest. Vzz is the tensor's principal value of largest size. A coupling is the size of eQVzz/h, for the isotope's tabulated quadrupole moment Q (Stone, IAEA, INDC(NDS)-0833, 2021).", "Spin–orbit coupling is left out, which can move the gradients at and beside Pt. In our tests it moved some heavy elements' by next to nothing, and Bi's in Bi₂Se₃ by over half."], "caution": "The crystal's structure or ground state is in some doubt; see the notes after the results.", "values": {"sites": {"Pt": {"Vzz_1e21_V_per_m2": null}, "Ge": {"Vzz_1e21_V_per_m2": 9.9, "asymmetry": 0.67, "Vzz_axis": "along c", "isotope": "73Ge", "quadrupole_coupling_size_MHz": 46.9, "highest_NQR_line_MHz": 7.53}}}, "structure": {"cell": {"a": 5.768, "b": 6.227, "c": 2.958}, "sites": [["Pt", "2a", 0, 0, 0], ["Ge", "4g", 0.1679, 0.3731, 0]], "relaxed_in": "r²SCAN", "starting_structure": "a measured one from the Crystallography Open Database"}, "ground_state": {"method": "r²SCAN", "program": "dft", "energy_above_hull_meV_per_atom": 16, "magnetic_order": "none"}, "notes_on_the_results": {"notes": ["In 10²¹ V/m², Vzz comes out as +18.6 (asymmetry 0.26) at Pt. That isn't given as a value, since it's what is left of large parts that cancel, on which our codes have disagreed.", "By Löwdin's projections, Ge's p orbital along the axis of Vzz holds 0.78 electrons, and the two across it 0.93 each on average. These counts move charge from anions to cations, so they compare only between sites with like neighbours, and to about 0.03 electron. So small an imbalance says little about the gradient.", "The remaining notes are on the crystal's structure and ground state.", "Learned potentials relaxed some other structures of this formula and put them higher, and DFT didn't calculate them, so one may still be lower."]}, "run_times": {"this_property": ["r²SCAN single point with electric field gradients (6 atoms, 3,600 k-points): 17 s on 16 vCPUs (Intel Xeon).", "r²SCAN single point with electric field gradients (6 atoms, 1,680 k-points): 17 s on 4 vCPUs (AMD EPYC).", "r²SCAN single point (6 atoms, 882 k-points): 14 s on 4 vCPUs (AMD EPYC).", "Together these used 6.6 vCPU-minutes."]}}